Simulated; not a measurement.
{"formula": "RbLiBeI4", "space_group": "P2_1/m", "property": "electric field gradients and quadrupole couplings", "method": {"name": "r²SCAN+rVV10", "program": "dft", "known_error": "In our tests on 74 crystals, 83 quadrupole couplings of various elements lay typically 10% from the measured ones, and within 25% four times in five, though small ones can be far off."}, "notes": ["The gradients are for atoms at rest. Vzz is the tensor's principal value of largest size. A coupling is the size of eQVzz/h, for the isotope's tabulated quadrupole moment Q (Stone, IAEA, INDC(NDS)-0833, 2021). A site's number counts its element's sites in the structure's order.", "Spin–orbit coupling is left out, which can move the gradients at and beside I. In our tests it moved some heavy elements' by next to nothing, and Bi's in Bi₂Se₃ by over half.", "The remaining notes are on the crystal's structure and ground state.", "The gap of a halide in r²SCAN+rVV10 is typically 25 to 35% too narrow, by our tests.", "With spin–orbit coupling a gap in r²SCAN+rVV10 is usually too narrow, so it needn't be nearer the real one than the gap without."], "values": {"sites": {"Rb": {"Vzz_1e21_V_per_m2": -1.56, "asymmetry": 0.26, "isotope": "87Rb", "quadrupole_coupling_size_MHz": 5.03, "highest_NQR_line_MHz": 2.55}, "Li": {"Vzz_1e21_V_per_m2": -0.085, "asymmetry": 0.44, "isotope": "7Li", "quadrupole_coupling_size_MHz": 0.082, "highest_NQR_line_MHz": 0.042}, "Be": {"Vzz_1e21_V_per_m2": 0.142, "asymmetry": 0.29, "isotope": "9Be", "quadrupole_coupling_size_MHz": 0.182, "highest_NQR_line_MHz": 0.092}, "I1": {"Vzz_1e21_V_per_m2": 32.3, "asymmetry": 0.64, "Vzz_axis": "towards a neighbouring Be", "isotope": "127I", "quadrupole_coupling_size_MHz": 537, "highest_NQR_line_MHz": 151}, "I2": {"Vzz_1e21_V_per_m2": 24.8, "asymmetry": 0.23, "Vzz_axis": "towards a neighbouring Be", "isotope": "127I", "quadrupole_coupling_size_MHz": 413, "highest_NQR_line_MHz": 123}, "I3": {"Vzz_1e21_V_per_m2": 25.7, "asymmetry": 0.49, "Vzz_axis": "towards a neighbouring Be", "isotope": "127I", "quadrupole_coupling_size_MHz": 427, "highest_NQR_line_MHz": 123}}}, "structure": {"cell": {"a": 6.747, "b": 8.037, "c": 9.644, "beta": 107.19}, "sites": [["Rb", "2e", 0.2425, 0.25, 0.0752], ["Li", "2e", 0.2855, 0.25, 0.6329], ["Be", "2e", 0.8145, 0.25, 0.6877], ["I", "2e", 0.5459, 0.25, 0.4599], ["I", "2e", 0.6462, 0.25, 0.8835], ["I", "4f", 0.0384, 0.0091, 0.7206]], "relaxed_in": "r²SCAN+rVV10", "starting_structure": "a calculated one from the Alexandria database"}, "ground_state": {"method": "r²SCAN+rVV10", "program": "dft", "energy_above_hull_meV_per_atom": 28, "magnetic_order": "none"}, "notes_on_the_results": {"notes": ["By Löwdin's projections, I1's p orbital along the axis of Vzz holds 1.60 electrons, and the two across it 1.89 each on average; I2's p orbital along the axis of Vzz holds 1.64 electrons, and the two across it 1.90 each on average; I3's p orbital along the axis of Vzz holds 1.61 electrons, and the two across it 1.89 each on average. These counts move charge from anions to cations, so they compare only between sites with like neighbours, and to about 0.03 electron. In our tests such counts followed large changes of a gradient, but not always those of about 10%."]}, "run_times": {"this_property": ["r²SCAN+rVV10 single point with electric field gradients (14 atoms, 72 k-points): 12 s on 16 vCPUs (Intel Xeon).", "r²SCAN+rVV10 single point (14 atoms, 72 k-points): 18 s on 16 vCPUs (Intel Xeon).", "Together these used 8.0 vCPU-minutes."]}}